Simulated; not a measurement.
{"formula": "NbPdSn", "space_group": "P6_3/mmc", "property": "relaxed structure and formation energy", "method": {"name": "r²SCAN", "program": "dft", "known_error": "On alloys and other crystals with few anions or none in our tests, it missed measured formation enthalpies by 0.05 eV per atom and volumes by 1.5% on average. Its competing phases and elements may have used any of our builds. Put on one zero, their energies agreed within 0.13 meV per atom in nine of ten, but about one magnetic run in fifty ended in another state."}, "notes": ["A learned potential took the relaxation's first steps, and DFT finished it. No distortion of lower symmetry was looked for, except any that an order of spins or orbitals brings, so the crystal may be unstable against one.", "The values with spin–orbit coupling rest on a further run, with no atom moved. All the others leave it out.", "The hull is built from a list of measured and predicted phases of these elements, in the same method. Most of those were relaxed by a learned potential and then loosely by DFT, which in a few left the potential's cell as it was.", "In our tests the cohesive energies of 22 transition metals missed by 0.4 eV per atom on average, and a compound carries its elements' errors in proportion.", "The states at the Fermi level are averaged over about 0.1 eV.", "The formation energy is relative to bcc Nb, fcc Pd (ferromagnetic in r²SCAN, unlike the real metal; the moments lower that metal by about 10 meV per Pd atom) and grey Sn.", "r²SCAN puts grey tin, the reference for Sn, about 0.1 eV per atom too far below white tin, the metal (against the real difference in Mehl et al., arXiv:2010.07168). So a metal's formation energy can be about 0.1 eV too high for each Sn atom, as our fit to measured intermetallics also finds, with a wide scatter. That changes its energy above the hull only where elemental Sn is a competing phase."], "structure": {"cell": {"a": 4.598, "c": 5.862}, "sites": [["Nb", "2a", 0, 0, 0], ["Pd", "2c", "1/3", "2/3", 0.25], ["Sn", "2d", "1/3", "2/3", 0.75]], "relaxed_in": "r²SCAN", "before_relaxation": {"source": "a calculated one from the Alexandria database", "space_group": "P6_3/mmc", "cell": {"a": 4.631, "c": 5.894}, "sites": [["Nb", "2a", 0, 0, 0], ["Pd", "2c", "1/3", "2/3", 0.25], ["Sn", "2d", "1/3", "2/3", 0.75]]}}, "values": {"formation_energy_eV_per_atom": -0.291, "energy_above_hull_meV_per_atom": 98, "cohesive_energy_eV_per_atom": 4.89, "band_gap_eV": 0.0, "states_at_fermi_level_per_eV_per_atom": 0.85, "unenhanced_sommerfeld_coefficient_mJ_per_K2_per_mol_of_atoms": 2.0, "density_g_per_cm3": 9.84, "volume_Å3_per_atom": 17.89, "magnetic_order": "none", "formation_energy_with_spin_orbit_eV_per_atom": -0.289, "band_gap_with_spin_orbit_eV": 0.0, "states_at_fermi_level_with_spin_orbit_per_eV_per_atom": 0.83, "dimensions_of_bonding": 3, "is_polar": false, "nearest_neighbours_Å": {"Pd–Sn": 2.65, "Nb–Nb": 2.93}, "neighbours": {"Nb": "2 Nb at 2.93 Å, 6 Pd at 3.03 Å and 6 Sn at 3.03 Å", "Pd": "5 Sn (3 at 2.65 and 2 at 2.93 Å) and 6 Nb at 3.03 Å", "Sn": "5 Pd (3 at 2.65 and 2 at 2.93 Å) and 6 Nb at 3.03 Å"}, "shortest_distances_of_other_pairs_Å": {"Pd–Pd": 3.95, "Sn–Sn": 3.95}, "lowest_mixture_of_other_formulas": [{"formula": "Nb3Sn", "space_group": "Pm-3n", "share_of_atoms": 0.444, "formation_energy_eV_per_atom": -0.226, "structure_is_from": "the Materials Project"}, {"formula": "Pd5Sn3", "space_group": "C2/c", "share_of_atoms": 0.444, "formation_energy_eV_per_atom": -0.523, "structure_is_by_analogy": true}, {"formula": "PdSn", "space_group": "Pnma", "share_of_atoms": 0.111, "formation_energy_eV_per_atom": -0.503, "structure_is_from": "the Materials Project"}], "energy_above_that_mixture_meV_per_atom": 98}, "notes_on_the_results": {"notes": ["Another structure of this formula, one built by analogy with a form of NbPdSi, in space group Pnma, lies 4 meV per atom below the crystal, which counts as a tie, and its volume is about 4% larger.", "No lower state came from starting with parallel or opposed spins."]}, "run_times": {"relaxation_and_ground_state": ["The learned potential PET-MAD, first guess at the structure, which DFT may not use (6 atoms): 10 s on 4 vCPUs (AMD EPYC).", "r²SCAN single point, 16 runs: from 7 s (6 atoms, 384 k-points, light settings) to 55 s (12 atoms, 192 k-points, spin-polarised, light settings) on 4 vCPUs (Intel Xeon), summing to 5.4 min.", "r²SCAN relaxation (6 atoms, 448 k-points, 5 steps): 12 s on 4 vCPUs (Intel Xeon).", "r²SCAN relaxation (6 atoms, 1,089 k-points, 4 steps): 6 s on 16 vCPUs (Intel Xeon).", "r²SCAN single point with band energies (6 atoms, 567 k-points, bands at 162 k-points): 15 s on 4 vCPUs (Intel Xeon).", "r²SCAN single point with density of states (6 atoms, 245 k-points, 1,960-point k-mesh for the density of states): 9 s on 4 vCPUs (Intel Xeon).", "r²SCAN+SOC single point with density of states (6 atoms, 245 k-points, 1,960-point k-mesh for the density of states): 17 s on 16 vCPUs (Intel Xeon).", "Together these used 31 vCPU-minutes."]}}